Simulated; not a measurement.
{"formula": "CoAuS2", "space_group": "R-3m", "property": "refractive index and optical absorption", "method": {"name": "r²SCAN by independent particles, moved to HSE06's gap, without excitons, local fields, phonons or spin–orbit coupling", "program": "dft"}, "notes": ["If p, d or f levels of Au form a band edge, spin–orbit coupling mixes them, which can brighten a weak or forbidden transition, though not one that parity forbids.", "The onsets share the error of HSE06's gap. In our tests on eight compounds of Cr, Fe, Co or Ni without moments, HSE06's gap was always wider than the measured one, by 0.5 to 2.3 eV, about as much as it lay above plain r²SCAN's.", "Coordinates of k are in the reciprocal axes of the conventional cell.", "The remaining notes are on the crystal's structure and ground state.", "With spin–orbit coupling a gap in r²SCAN is usually too narrow, so it needn't be nearer the real one than the gap without."], "caution": "Some of these results are doubtful; see the notes after them.", "values": {"refractive_index_at_long_wavelengths": 3.23, "electronic_permittivity": 10.5, "refractive_index_at_589_nm": 3.67, "refractive_index_at_589_nm_by_polarisation": {"across c": 3.63, "along c": 3.76}, "birefringence_at_long_wavelengths": 0.117, "birefringence_at_589_nm": 0.126, "abbe_number": null, "onset_of_direct_absorption_at_1_per_μm_eV": 2.7, "onset_above_band_gap_eV": 1.41, "onset_of_direct_absorption_at_10_per_μm_eV": 2.75, "direct_absorption_at_589_nm_per_μm": 0, "efficiency_of_an_ideal_solar_cell_0.5_μm_thick_by_direct_absorption_percent": 3.4}, "structure": {"cell": {"a": 3.358, "c": 20.704}, "sites": [["Co", "3a", 0, 0, 0], ["Au", "3b", 0, 0, 0.5], ["S", "6c", 0, 0, 0.3883]], "relaxed_in": "r²SCAN", "starting_structure": "a guess, made by putting other elements into a known structure and scaling its cell"}, "ground_state": {"method": "r²SCAN", "program": "dft", "energy_above_hull_meV_per_atom": 0, "magnetic_order": "none"}, "notes_on_the_results": {"notes": ["The shift to HSE06's gap, of 1.31 eV, is probably set by d or f levels. It would then be false for the other transitions, and this spectrum far from the real one.", "Every transition is moved up by 1.31 eV, which makes the least direct gap 2.70 eV, as in HSE06. The band gap in HSE06 is 1.29 eV, and without phonons nothing is absorbed between the two.", "The transition across r²SCAN's least direct gap, at a point near k = (0.04, 0.26, 0.85), is weak: its Kane energy 2|p|²/m is 0.61 eV, as a mean over polarisations (0.21 across c and 1.4 along c). The first transition at that point whose mean Kane energy is 1 eV or more lies 1.41 eV higher. But absorption is strong just above that gap, so the transition across the least direct gap doesn't describe the edge.", "Up to 10 eV, the mean ε₂, smoothed by 0.1 eV, has peaks of 18 at 3.6 eV, 14 at 5.4 eV and 13 at 6.1 eV.", "The mean index rises by 0.5748 from 656 to 486 nm, for an Abbe number of 4.7, which doesn't count, since the crystal absorbs at or near those wavelengths.", "Sunlight (AM1.5G) offers 36.1 mA/cm² above the band gap of 1.29 eV, of which a film 500 nm thick on a mirror, with no reflection at its front, absorbs 4.0 by direct transitions. With only the radiative loss of a perfect absorber with that gap, a film's efficiency would be 3.4%. With so indirect a gap a real film also absorbs with a phonon's help, as silicon does, and could be far more efficient.", "Spin–orbit coupling, which is left out, narrows the band gap by 0.10 eV, but hardly changes the least direct one.", "If this gap lies between the filled and the empty d levels of Co, HSE06 may overstate it, since in pyrite it sets such levels over 1 eV farther apart than GW does (Zhang and Jiang, 2021, Front. Chem. 9, 747972). The onsets would then be too high, and the index too low.", "The remaining notes are on the crystal's structure and ground state.", "The crystal's relaxation began in space group P2_1/m with 8 atoms in the primitive cell, and ended within 0.03 Å of the higher symmetry of space group R-3m.", "At its size, the gap in r²SCAN is typically 20 to 40% too narrow, by our tests, and can be under half the real one."], "on_the_method": {"known_error": "In our test on pyrite, in which so large a shift was set by d levels, this method put the edge of absorption over 1 eV too high."}}, "run_times": {"this_property": ["HSE06 single point with band energies (4 atoms, 256 k-points, bands at 3 k-points): 10 s on 16 vCPUs (AMD EPYC).", "r²SCAN single point with independent-particle optics (4 atoms, 578 k-points, 289-point k-mesh for the optics, 44 bands, k·p interpolation between the k-points): 23 s on 4 vCPUs (AMD EPYC).", "r²SCAN single point with independent-particle optics (4 atoms, 578 k-points, 1 k-point for the optics, 12 empty bands): 9 s on 4 vCPUs (AMD EPYC).", "Together these used 4.8 vCPU-minutes."]}}